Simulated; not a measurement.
{"formula": "YbYCl6", "space_group": "C2", "property": "relaxed structure and formation energy", "method": {"name": "r²SCAN+rVV10", "program": "our DFT code", "known_error": "On layered crystals in our tests, it missed measured formation enthalpies by 0.08 eV per atom and volumes by 1.9% on average. Its competing phases and elements may have used any of our builds. Put on one zero, their energies agreed within 0.13 meV per atom in nine of ten, but about one magnetic run in fifty ended in another state."}, "notes": ["The values with spin–orbit coupling rest on a further run, with no atom moved and the spins started along c. All the others leave it out. In our tests on six compounds, our DFT code and VASP differed by 0.01 eV per atom on average in the coupling's effect on the formation energy.", "The hull is built from a list of measured and predicted phases of these elements, in the same method. Most of those were relaxed by a learned potential and then loosely by DFT, which in a few left the potential's cell as it was.", "In our tests the cohesive energies of 22 transition metals missed by 0.4 eV per atom on average, and a compound carries its elements' errors in proportion.", "A label such as Cl1 counts that element's sites, in the structure's order.", "Through its 6 Cl, Yb shares edges with 3 Y. Through its 6 Cl, Y shares edges with 3 Yb.", "Our list of phases has no other structure of this formula, so none was compared.", "r²SCAN binds trivalent Yb too weakly, by about 0.6 eV for each Yb atom beyond its usual error, and divalent YbCl₂ by 0.4, in our tests against measurement. It also puts Yb's filled 4f levels too high, which narrows the gap of a compound of divalent Yb or closes it.", "Its gap is called direct or indirect in the zone of the magnetic cell, which is twice as large as the crystal's primitive cell and folds its bands.", "Beside the open 4f shell of trivalent Ce, Eu or Yb, the gap in r²SCAN+rVV10 usually opens at the 4f levels, and was 4 to 8 times too narrow in our tests on five oxides.", "With spin–orbit coupling a gap in r²SCAN+rVV10 is usually too narrow, so it needn't be nearer the real one than the gap without.", "r²SCAN+rVV10 can choose the wrong magnetic order, or give one to a crystal that really has none."], "caution": "Some of these results are doubtful; see the notes after them.", "values": {"formation_energy_eV_per_atom": -2.538, "energy_above_hull_meV_per_atom": 15, "cohesive_energy_eV_per_atom": 4.35, "band_gap_eV": 0.8, "gap_is_direct": true, "least_direct_gap_eV": 0.8, "density_g_per_cm3": 3.38, "volume_Å3_per_atom": 29.14, "magnetic_order": "antiferromagnetic", "kind_of_order_is_decided_in_this_method": false, "net_moment_μB_per_formula_unit": 0.0, "formation_energy_with_spin_orbit_eV_per_atom": -2.551, "band_gap_with_spin_orbit_eV": 0.64, "dimensions_of_bonding": 2, "is_polar": true, "nearest_neighbours_Å": {"Yb–Cl": 2.6, "Y–Cl": 2.64}, "neighbours": {"Yb": "6 Cl at 2.60 Å [YbCl₆ octahedron, angles 84 to 93°]", "Y": "6 Cl at 2.64 Å [YCl₆ octahedron, angles 82 to 93°]", "Cl1": "1 Yb at 2.60 Å and 1 Y at 2.64 Å", "Cl2": "1 Yb at 2.60 Å and 1 Y at 2.64 Å", "Cl3": "1 Yb at 2.60 Å and 1 Y at 2.64 Å"}, "shortest_distances_of_other_pairs_Å": {"Yb–Y": 3.9}, "lowest_mixture_of_other_formulas": [{"formula": "YCl3", "space_group": "Cmcm", "share_of_atoms": 0.5, "formation_energy_eV_per_atom": -2.705, "structure_is_from": "our own calculations"}, {"formula": "YbCl3", "space_group": "C2/m", "share_of_atoms": 0.5, "formation_energy_eV_per_atom": -2.401, "structure_is_by_analogy": true}], "energy_above_that_mixture_meV_per_atom": 15}, "structure": {"cell": {"a": 6.79, "b": 11.722, "c": 6.275, "beta": 110.99}, "sites": [["Yb", "2a", 0, 0, 0], ["Y", "2a", 0, 0.3326, 0], ["Cl", "4c", 0.2235, 0.1641, 0.2505], ["Cl", "4c", 0.2398, 0.991, 0.7572], ["Cl", "4c", 0.2458, 0.344, 0.7558]], "relaxed_in": "r²SCAN+rVV10", "before_relaxation": {"source": "a guess, made by putting other elements into another crystal's structure, and relaxing or resizing it with learned potentials", "space_group": "C2", "cell": {"a": 6.936, "b": 11.958, "c": 6.764, "beta": 109.78}, "sites": [["Yb", "2a", 0, 0, 0], ["Y", "2a", 0, 0.3337, 0], ["Cl", "4c", 0.2009, 0.1651, 0.2322], ["Cl", "4c", 0.2329, 0.9803, 0.7676], ["Cl", "4c", 0.2388, 0.3544, 0.7684]]}}, "notes_on_the_results": {"notes": ["DFT reaches this structure both by itself and after a learned potential has taken the relaxation's first steps. No distortion of lower symmetry was looked for, except any that an order of spins or orbitals brings, so the crystal may be unstable against one.", "The lowest orders that were compared lie within 1 meV per magnetic atom of each other, so in this method the crystal would order only below about 10 K, if at all, unless other pairs of spins couple more strongly.", "The strongest bonds, judged by their lengths, form layers, and the shortest contact between those is Cl–Cl at 3.67 Å.", "The formation energy is relative to fcc Yb, hcp Y (ferromagnetic in r²SCAN+rVV10, unlike the real metal; the moments lower that metal by about 40 meV per Y atom) and Cl₂ molecules.", "The YCl₃ in the mixture lies 29 meV per atom below a measured form, which is in space group C2/m (COD 1528118).", "The magnetic order is undecided, since the lowest states are too close to rank with confidence.", "The gap depends on the order: in r²SCAN+rVV10 and on the same k-points, another state, with a net moment of 1.0 μB per formula unit, has a gap that is 0.10 eV narrower."]}, "run_times": {"relaxation_and_ground_state": ["The learned potential PET-MAD, first guess at the structure, which DFT may not use (8 atoms): 14 s on 4 vCPUs (Intel Xeon).", "Our DFT code, r²SCAN+rVV10 single point, 7 runs (8 atoms): from 16 s (60 k-points, light settings) to 43 s (80 k-points, spin-polarised, light settings) on 4 vCPUs (Intel Xeon), summing to 3.6 min.", "Our DFT code, r²SCAN+rVV10 single point, 11 runs (spin-polarised): from 9 s (8 atoms, 100 k-points, light settings) to 32 s (16 atoms, 40 k-points, light settings) on 16 vCPUs, summing to 2.8 min.", "Our DFT code, r²SCAN+rVV10 relaxation, 6 runs (spin-polarised): from 9 s (8 atoms, 36 k-points, 2 steps) to 26 s (16 atoms, 96 k-points, 2 steps) on 16 vCPUs (AMD EPYC), summing to 1.7 min.", "Our DFT code, r²SCAN+rVV10 single point with band energies, 3 runs (16 atoms, spin-polarised): from 14 s (30 k-points, bands at 10 k-points) to 49 s (96 k-points, bands at 103 k-points) on 16 vCPUs (AMD EPYC), summing to 89 s.", "Our DFT code, r²SCAN+rVV10+SOC single point with band energies, 2 runs (16 atoms, 30 k-points): 32 s (bands at 10 k-points) and 52 s (with a search for the band edges over many further k-points) on 16 vCPUs (AMD EPYC).", "Together these used 2.2 vCPU-hours."]}}